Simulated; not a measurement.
{"formula": "SrCa2WO6", "space_group": "R3", "property": "infrared spectrum", "method": {"name": "r²SCAN, from the harmonic vibrations at Γ and the Born charges", "program": "dft", "known_error": "In our tests of r²SCAN on 200 measured infrared and Raman lines of 41 crystals, half of the frequencies were within 1.6% and nine in ten within 7%, soft ones worst, but no intensity was compared with a measurement."}, "notes": ["By symmetry, the optical modes are 9A + 9E, seen in both Raman and infrared spectra.", "Only a few kinds of bond are examined in naming a mode's motion, so it may also stretch others.", "The lines are at their harmonic, transverse frequencies. Stability away from Γ wasn't calculated. Intensities are areas, averaged over directions and for a mole of the formula as it's written. A relative one has the largest as 100. Brackets give the direction of the field that is absorbed. Only the main shares of the kinetic energy are given.", "The values leave out spin–orbit coupling.", "The remaining notes are on the crystal's structure and ground state.", "In a wide-gap oxide of Ti, V, Nb, Ta, Mo or W, the gap in r²SCAN is typically 0 to 15% below the measured edge of absorption, by our tests.", "With spin–orbit coupling a gap in r²SCAN is usually too narrow, so it needn't be nearer the real one than the gap without."], "values": {"infrared_active_lines": 18, "strongest_line_cm-1": 357, "its_intensity_km_per_mol": 2688, "total_intensity_km_per_mol": 9625, "highest_polar_longitudinal_frequency_cm-1": 786, "lines": [{"frequency_cm-1": 125, "symmetry": "A (∥ c)", "relative_intensity": 4, "raman_active": true, "kinetic_energy": "Sr 53%, W 18%, Ca 16%"}, {"frequency_cm-1": 160, "symmetry": "E (⊥ c)", "relative_intensity": 10, "raman_active": true, "kinetic_energy": "Sr 59%, W 19%, O 15%"}, {"frequency_cm-1": 189, "symmetry": "A (∥ c)", "relative_intensity": 4, "raman_active": true, "kinetic_energy": "Ca 66%, Sr 21%"}, {"frequency_cm-1": 199, "symmetry": "E (⊥ c)", "relative_intensity": 5, "raman_active": true, "kinetic_energy": "Ca 54%, O 32%"}, {"frequency_cm-1": 220, "symmetry": "E (⊥ c)", "relative_intensity": 3, "raman_active": true, "kinetic_energy": "Ca 46%, O 42%"}, {"frequency_cm-1": 225, "symmetry": "A (∥ c)", "relative_intensity": 24, "raman_active": true, "kinetic_energy": "Ca 72%, O 26%"}, {"frequency_cm-1": 255, "symmetry": "E (⊥ c)", "relative_intensity": 6, "raman_active": true, "kinetic_energy": "O 57%, Ca 35%"}, {"frequency_cm-1": 276, "symmetry": "A (∥ c)", "relative_intensity": 2, "raman_active": true, "kinetic_energy": "O 88%"}, {"frequency_cm-1": 302, "symmetry": "E (⊥ c)", "relative_intensity": 18, "raman_active": true, "kinetic_energy": "O 60%, Ca 25%", "motion": "bends WO₆ groups"}, {"frequency_cm-1": 312, "symmetry": "A (∥ c)", "relative_intensity": 3, "raman_active": true, "kinetic_energy": "O 71%, W 17%", "motion": "bends WO₆ groups"}, {"frequency_cm-1": 350, "symmetry": "A (∥ c)", "relative_intensity": 26, "raman_active": true, "kinetic_energy": "O 78%", "motion": "bends WO₆ groups"}, {"frequency_cm-1": 357, "symmetry": "E (⊥ c)", "relative_intensity": 100, "raman_active": true, "kinetic_energy": "O 80%", "motion": "bends WO₆ groups"}, {"frequency_cm-1": 458, "symmetry": "E (⊥ c)", "relative_intensity": 55, "raman_active": true, "kinetic_energy": "O 97%", "motion": "bends WO₆ groups"}, {"frequency_cm-1": 486, "symmetry": "A (∥ c)", "relative_intensity": 32, "raman_active": true, "kinetic_energy": "O 96%", "motion": "bends WO₆ groups"}, {"frequency_cm-1": 531, "symmetry": "E (⊥ c)", "relative_intensity": 16, "raman_active": true, "kinetic_energy": "O 99%"}, {"frequency_cm-1": 565, "symmetry": "A (∥ c)", "relative_intensity": 17, "raman_active": true, "kinetic_energy": "O 99%"}, {"frequency_cm-1": 586, "symmetry": "E (⊥ c)", "relative_intensity": 34, "raman_active": true, "kinetic_energy": "O 96%", "motion": "stretches W–O antisymmetrically"}, {"frequency_cm-1": 783, "symmetry": "A (∥ c)", "relative_intensity": 0, "raman_active": true, "kinetic_energy": "O 100%", "motion": "stretches W–O symmetrically"}]}, "structure": {"cell": {"a": 5.742, "c": 14.937}, "sites": [["Sr", "3a", 0, 0, 0], ["Ca", "3a", 0, 0, 0.2203], ["Ca", "3a", 0, 0, 0.7256], ["W", "3a", 0, 0, 0.5159], ["O", "9b", 0.0668, 0.3649, 0.1183], ["O", "9b", 0.0734, 0.6706, 0.2679]], "relaxed_in": "r²SCAN", "starting_structure": "a calculated one from the Alexandria database"}, "ground_state": {"method": "r²SCAN", "program": "dft", "energy_above_hull_meV_per_atom": 81, "magnetic_order": "none"}, "notes_on_the_results": {"notes": ["The Born charges, as means over directions and each element's atoms, are 2.79 for Sr, 2.42 for Ca, 6.78 for W and −2.40 for O. A line's dipole needn't follow from the mean Born charges, since their principal values run from 1.61 to 2.93 for Ca and from −4.16 to −1.33 for O."]}, "run_times": {"this_property": ["r²SCAN DFPT Γ-point phonons, permittivity and Born charges with their ground state (10 atoms, 4×4×4 k-mesh, further k-points of its own for the field's response): 24 s on 16 vCPUs (Intel Xeon)."]}}